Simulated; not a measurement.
{"formula": "La3MnGa5O14", "space_group": "P321", "property": "magnetic ground state among collinear orders", "method": {"name": "r²SCAN+U (U = 1.7 eV on Mn)", "program": "dft", "known_error": "On oxides and halides with a U in our tests, it told rightly whether a magnet has a net moment or is an antiferromagnet in 158 of 184, missed measured ordered moments by 0.3 μB on average, and gave an order to 10 of 11 that really have none. Its competing phases and elements may have used one too. Put on one zero, their energies agreed within 0.13 meV per atom in nine of ten, but about one magnetic run in fifty ended in another state."}, "notes": ["The moments are spins alone, and a site's is that within a sphere whose radius is about 0.4 of its atom's shortest bond.", "In our tests on oxides, the gap in r²SCAN with a U missed measured ones by 0.5 eV on average, and was about as often too wide as too narrow."], "caution": "Some of these results are doubtful; see the notes after them.", "structure": {"cell": {"a": 8.22, "c": 5.08}, "sites": [["La", "3e", 0.4203, 0, 0], ["Mn", "1a", 0, 0, 0], ["Ga", "2d", "1/3", "2/3", 0.4688], ["Ga", "3f", 0.7631, 0, 0.5], ["O", "2d", "1/3", "2/3", 0.8233], ["O", "6g", 0.0773, 0.2122, 0.7702], ["O", "6g", 0.1487, 0.6942, 0.3055]], "relaxed_in": "r²SCAN+U (U = 1.7 eV on Mn)", "starting_structure": "a guess, made by putting other elements into another crystal's structure, and relaxing or resizing it with learned potentials"}, "values": {"magnetic_order": "antiferromagnetic", "kind_of_order_is_decided_in_this_method": true, "net_moment_μB_per_formula_unit": 0.0, "site_moments_μB": {"Mn": [2.67, -2.67]}, "list_of_orders": [{"order": "the ground state's order (spins opposed in all of the Mn–Mn pairs at 5.08 Å and none at 8.22 Å)", "energy_meV_per_magnetic_atom": -5.2}, {"order": "spins opposed in all of the Mn–Mn pairs at 5.08 Å and 2/3 at 8.22 Å", "energy_meV_per_magnetic_atom": -5.2}, {"order": "parallel spins", "energy_meV_per_magnetic_atom": 0}, {"order": "spins opposed in none of the Mn–Mn pairs at 5.08 Å and 2/3 at 8.22 Å", "energy_meV_per_magnetic_atom": 0.0}]}, "ground_state": {"method": "r²SCAN+U", "program": "dft", "energy_above_hull_meV_per_atom": 0}, "notes_on_the_results": {"notes": ["By their coarse meshes of k-points, the list's energies can be several meV off.", "Spins are opposed in all of the Mn–Mn pairs at 5.08 Å. The spins form alternating (001) layers, 5.1 Å apart.", "This is the lowest state found from five collinear starts. The list's distances and energies, per Mn, are from rougher runs with fewer k-points, on the structure relaxed from parallel spins. With the full k-points, and relaxed only where that promised a gain, this state lies 5.1 meV per Mn below parallel spins. Relaxing this order promised next to no gain, so its structure is the one to which the parallel start relaxed. The list leaves out the state without moments, which lies at +3428."]}}